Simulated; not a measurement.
{"title": "Selective deposition: binding and first reactions of Ru(tmm)(CO)₃ [tricarbonyl(trimethylenemethane)ruthenium] on amorphous SiO₂ with 4.1 F per nm²", "notation": "A star marks what is bound to the surface. tmm is trimethylenemethane and CO is carbonyl.", "series": [{"series": "Selective deposition: Ru(tmm)(CO)₃ [tricarbonyl(trimethylenemethane)ruthenium] on each surface", "what_changes": "the surface"}, {"series": "Selective deposition: each precursor on amorphous SiO₂ with 4.1 F per nm²", "what_changes": "the precursor"}], "method": {"slab": "The slab was cut from a glass that the learned potential PET-MAD-S 1.6 quenched from the melt, and that r²SCAN+rVV10 relaxed to zero stress. Its lower part is held, and the cut bonds there are capped with H or OH. That potential chose which silanols to condense, and annealed the top, and r²SCAN+rVV10 then chose among several forms. F took the place of every silanol's OH, and one Si bears two. For this record DFT relaxed all but the 34 held atoms of the slab's 95 (Si₂₉H₆O₅₄F₆), in a periodic cell of 12.05 by 12.04 Å at 91° (1.45 nm²) that is 30 Å high.", "dft": "Plane-wave PAW DFT, with a cutoff of 570 eV (around which the plane waves fade out), the Γ point alone, Gaussian smearing of 0.01 eV and a dipole correction. Each gas is one molecule in a box, at the same cutoff. Structures were converged on r²SCAN+rVV10's own forces, to 0.03 eV/Å unless a doubt says otherwise, by our optimiser, in which a learned potential only chooses the next point. Each energy is then a single point with a search for lower electronic states, magnetic ones included. The values in HSE06-D3(BJ), optB88-vdW, rev-vdW-DF2 and ωB97M-V are such single points on r²SCAN+rVV10's structures, and not those methods' own minima or saddles.", "search_for_poses": "Poses of the whole molecule were proposed by the learned potential PET-MAD-S 1.6.0 and another learned potential, from 240 starts and by brief heating. DFT relaxed 6 of the lowest. The bound state is the lowest that stayed whole, of those and of the reactions' own starts, and a lower one may exist.", "search_for_reactions": "The sorts of reaction were chosen by rule, from the molecule's groups and the face's sites. Each was searched with the potential PET-MAD (PET-MAD-S 1.6, learned from r²SCAN without spin), with D3(BJ) added, from many docked starts at a few sites of each kind and from the lowest poses, by climbing from half-made bonds and by driving them. A second search with a learned potential proposed further paths. DFT followed the likeliest paths of the likeliest sorts, going by their tops and by how firmly their products are held. A product is its own path's, and a lower one may lie at another site. A saddle has a negative curvature in DFT, and was followed down on both sides. No barrier was searched for between the gas, the bound state and a path's own start. A lower path, or another reaction altogether, may exist.", "warnings": "The optimiser's points go through the program's interface for dynamics, which can warn of a trajectory's energy whenever the search jumps to an unrelated structure. A real change of electronic state at a given structure shows against its single point, and is then listed as a doubt.", "states": "All of these are r²SCAN+rVV10's, unless a key names another method. An atom's number is its place in the cell, and a bonded neighbour is any atom within about 1.3 times the sum of the covalent radii, which at a saddle can be a mere contact. Energies count from the surface before the step, with any arriving gas far away. An imaginary wavenumber is from DFT's curvature along a direction that the optimiser's model gave, so its size is a lower limit. A slab's gap and edges are those of the whole thin slab at its k-points, surface states and underside included, so they aren't the material's own. Where a molecule has no bound empty level, its LUMO is a state of its box. The dipole is the whole cell's, and is positive where its positive end is on top. Lists of vibrations hold the other atoms still, and so can give a smaller imaginary one. Positions are those of the molecule and the atoms that hold it, with the vacuum along +z."}, "known_errors": ["This method's transition states missed our check against measurements: r²SCAN+rVV10 put 18 of 19, mostly of small molecules on silicon and metals, lower against the gas than experiments do, and was off by 0.38 eV on average (76% of their mean size, or 3.7 decades in a rate at 250 °C), and rev-vdW-DF2 by 0.30 eV (59%). A second check judged r²SCAN+rVV10's mean errors by pass marks that we fixed beforehand. Its measurements are mostly of small molecules, and its desorptions mostly of weakly bound ones, near 200 K. The 55 free-energy barriers to desorption from metals were 22% off, mostly too high, which passes, but is no better than guessing one value for all (rev-vdW-DF2 was 30% off, mostly too low, and misses). Without Au and Ag r²SCAN+rVV10's error is 32%, which would miss. The 31 on bare oxides and graphite were 18% off, which passes (rev-vdW-DF2 was 29% off, and misses). The 20 prefactors of desorption were 1.5 decades off, mostly too high, which only just passes, but is no better than guessing one value for all. The 16 free-energy barriers to a first reaction on metals were 26% off, mostly too low, which misses (rev-vdW-DF2 was 26% off, mostly too low, and misses). The 14 free-energy barriers to a layer's decomposition on metals were 51% off, mostly too high, which misses, and is no better than guessing one value for all (rev-vdW-DF2 was 50% off, and misses). The worst was four times too high, in a perfect layer that left its fragments no free site, and 3 more layers gave no value. The 10 chances that a precursor reacts at a collision were 4.2 decades off, too high in 8, which misses, and is no better than guessing one value for all (rev-vdW-DF2 was 4.0 decades off, too high in 8, and misses). About half of those references are our estimates from the dose that saturates a face, whereas the calculation is for its best site. The 12 chances that H₂ or CH₄ reacts at a collision with a metal were 1.6 decades off, too high in 12, which passes (rev-vdW-DF2 was 1.0 decades off, too high in 10, and passes). The 43 full layers' densities were 27% off, which misses. On metals the outcome was right for 42 of 43 molecules that react on heating, and 18 of 27 that leave whole, which misses. Another 5 of its slowest cases hadn't ended. No rate was checked for a precursor of Mo, Ru or Hf, on a native oxide, or for any precursor on a layer.", "In r²SCAN+rVV10, 39 bound states moved by 0.02 eV on average (1% of the binding), and by 0.2 eV at most. The tops of 34 fastest reactions moved by 0.11 eV (11% of the barrier): four were lower by 0.1 to 0.5 eV, and three were higher, the worst by 0.8 and 1.2 eV. Once a slower reaction's top fell by 0.5 eV, which made it the fastest. Both searches share their potentials and their rules for sites, so they can miss the same path.", "Outside the rates, energies are electronic ones, extrapolated to no smearing, with no zero-point, thermal or entropy terms and no spin–orbit coupling. They hold for this slab and coverage, and the slab's size wasn't varied for this case.", "The face is one ideal slab, without steps, defects or impurities other than any that its description names, and it carries one such molecule in each cell.", "These are calculated steps on ideal slabs, and no forecast of whether or where a film grows, even where the methods agree. A rule that we built on such steps called 22 of 50 published cases of selective deposition rightly (44%), where always saying “no selectivity” gets 25.", "The fluorinated SiO₂ slab isn't in its lowest form. The values here count from the slab as it was prepared, unless they say otherwise."], "binding": {"value": {"quantity": "adsorption energy, which is negative where it binds. With its sign turned it's the barrier to desorption, if none lies in the way of adsorption", "eV": {"r²SCAN+rVV10": -0.7, "HSE06-D3(BJ)": -0.78, "optB88-vdW": -0.91, "rev-vdW-DF2": -0.58, "ωB97M-V": -0.74}, "agreement": "The slab's 5 methods with dispersion agree on the sign, and span 0.33 eV, or 47% of r²SCAN+rVV10's value."}, "relaxed_poses_above_the_lowest_in_r²SCAN+rVV10_eV": "0.00, 0.04, 0.05, 0.11, 0.11, 0.16. These are the relaxations' own energies, before any search for a lower magnetic state.", "held_by": "no bond or hydrogen bond, going by distances", "shortest_distances_Å": {"its H to the face's F": 2.26}, "states": {"the surface alone": {"bonded_neighbours_Å": {"Si75": "O73 1.61, O64 1.62, O80 1.63, O89 1.64", "F95": "Si79 1.57"}, "bader_charges_e": {"Si75": 3.35, "F95": -0.86}, "gap_eV": {"r²SCAN+rVV10": 6.5, "HSE06-D3(BJ)": 7.66}, "band_edges_from_the_vacuum_eV": {"r²SCAN+rVV10": {"highest_filled": -8.84, "lowest_empty": -2.34}, "HSE06-D3(BJ)": {"highest_filled": -9.82, "lowest_empty": -2.16}}, "dipole_e_Å": -0.89}, "the free molecule": {"bonded_neighbours_Å": {"Ru96": "C109 1.91, C107 1.91, C111 1.91, C98 2.08, C97 2.24, C100 2.24, C99 2.24", "H102": "C97 1.08", "O108": "C107 1.14"}, "bader_charges_e": {"Ru96": 0.9, "H102": 0.03, "O108": -1.19}, "homo_lumo_gap_eV": {"r²SCAN+rVV10": 5.03, "HSE06-D3(BJ)": 5.85}}, "the bound molecule": {"bonded_neighbours_Å": {"Si75": "O73 1.61, O64 1.62, O80 1.63, O89 1.64", "F95": "Si79 1.57", "Ru96": "C107 1.91, C109 1.91, C111 1.92, C98 2.09, C99 2.24, C100 2.25, C97 2.25", "H102": "C97 1.08", "O108": "C107 1.15"}, "bader_charges_e": {"Si75": 3.35, "F95": -0.87, "Ru96": 0.9, "H102": 0.06, "O108": -1.2, "sum over the atoms from the gas": 0.02}, "gap_eV": {"r²SCAN+rVV10": 4.47, "HSE06-D3(BJ)": 5.05}, "dipole_e_Å": -0.79}}, "vibrations": {"method": "r²SCAN+rVV10, harmonic, with imaginary wavenumbers written as negative", "moving_atoms": "C7H6O3Ru", "zero_point_energy_less_the_reactants_eV": 0.03, "wavenumbers_per_cm": [3250, 3234, 3223, 3146, 3136, 3128, 2109, 2044, 2022, 1506, 1495, 1491, 1374, 1372, 1052, 1050, 993, 972, 931, 902, 896, 826, 821, 793, 765, 570, 560, 552, 492, 484, 475, 473, 466, 441, 441, 429, 389, 352, 345, 127, 116, 111, 98, 92, 89, 69, 50, 44, 39, 31, 22]}, "positions_Å": "O64 0.29 9.37 13.28; O73 2.27 9.51 14.89; Si75 1.13 8.50 14.36; Si79 -0.80 6.56 14.89; O80 -0.01 7.89 15.35; O89 1.91 7.17 13.77; F95 -0.45 5.41 15.90; Ru96 3.52 4.05 16.37; C97 1.66 2.98 15.67; C98 2.39 2.33 16.72; C99 2.36 3.00 17.98; C100 3.66 1.81 16.33; H101 1.75 2.58 14.67; H102 0.74 3.49 15.91; H103 2.98 2.63 18.79; H104 1.46 3.52 18.28; H105 4.32 1.39 17.08; H106 3.76 1.40 15.33; C107 2.79 5.79 16.65; O108 2.36 6.83 16.86; C109 4.29 4.43 14.66; O110 4.73 4.65 13.62; C111 5.09 4.37 17.42; O112 5.99 4.55 18.10"}, "reactions": [{"sort": "loss of its CO to the gas", "equation": "Ru(tmm)(CO)₃ → Ru(tmm)(CO)₂* + CO", "reacting_bonds": {"where_the_path's_search_began": "at an O atom bonded to two Si", "bonds_to_form": ["Ru96–O80"], "bonds_to_break": ["Ru96–C107"]}, "outcome": "One saddle was found on the path.", "doubts": ["Some of these results are doubtful; see the notes after them."], "values": [{"quantity": "barrier, from the bound molecule to the highest saddle", "eV": {"r²SCAN+rVV10": 2.12, "HSE06-D3(BJ)": 2.16, "optB88-vdW": 2.14, "rev-vdW-DF2": 2.07, "ωB97M-V": 1.97}, "agreement": "The slab's 5 methods with dispersion span 0.19 eV, or 9% of r²SCAN+rVV10's value."}, {"quantity": "energy of the highest saddle, from the reactants apart", "eV": {"r²SCAN+rVV10": 1.41, "HSE06-D3(BJ)": 1.38, "optB88-vdW": 1.23, "rev-vdW-DF2": 1.49, "ωB97M-V": 1.23}, "agreement": "The slab's 5 methods with dispersion agree on the sign, and span 0.26 eV, or 18% of r²SCAN+rVV10's value."}, {"quantity": "reaction energy with all the products on the surface, from the reactants apart", "eV": {"r²SCAN+rVV10": 1.16, "HSE06-D3(BJ)": 1.08, "optB88-vdW": 0.98, "rev-vdW-DF2": 1.27, "ωB97M-V": 0.84}, "agreement": "The slab's 5 methods with dispersion agree on the sign, and span 0.43 eV, or 37% of r²SCAN+rVV10's value."}, {"quantity": "reaction energy with the by-product in the gas, from the reactants apart", "eV": {"r²SCAN+rVV10": 1.31, "HSE06-D3(BJ)": 1.24, "optB88-vdW": 1.18, "rev-vdW-DF2": 1.41, "ωB97M-V": 1.01}, "agreement": "The slab's 5 methods with dispersion agree on the sign, and span 0.40 eV, or 31% of r²SCAN+rVV10's value."}, {"quantity": "desorption energy of the by-product, which includes the surface's relaxation afterwards, with no barrier searched for", "eV": {"r²SCAN+rVV10": 0.16, "HSE06-D3(BJ)": 0.17, "optB88-vdW": 0.2, "rev-vdW-DF2": 0.14, "ωB97M-V": 0.16}, "agreement": "The slab's 5 methods with dispersion agree on the sign, and span 0.06 eV, or 38% of r²SCAN+rVV10's value."}], "states": [{"state": "the path's start", "is": "a minimum", "energy_eV": -0.31, "lengths_Å": {"Ru96–O80": 3.8, "Ru96–C107": 1.91}, "bonded_neighbours_Å": {"O80": "Si79 1.62, Si75 1.63", "Ru96": "C111 1.91, C107 1.91, C109 1.91, C98 2.08, C100 2.24, C99 2.24, C97 2.24", "C107": "O108 1.15, Ru96 1.91"}, "bader_charges_e": {"O80": -1.67, "Ru96": 0.9, "C107": 1.01, "sum over the atoms from the gas": 0.01}, "gap_eV": {"r²SCAN+rVV10": 4.61, "HSE06-D3(BJ)": 5.18}, "dipole_e_Å": -0.66}, {"state": "the saddle", "is": "a saddle", "energy_eV": 1.41, "lengths_Å": {"Ru96–O80": 2.72, "Ru96–C107": 2.81}, "angles_deg": {"C107–Ru96–O80": 65}, "imaginary_wavenumber_per_cm": 102, "bonded_neighbours_Å": {"O80": "Si79 1.63, Si75 1.64", "Ru96": "C111 1.88, C109 1.89, C98 2.07, C100 2.13, C99 2.26, C97 2.29", "C107": "O108 1.13"}, "bader_charges_e": {"O80": -1.67, "Ru96": 0.85, "C107": 1.14}, "gap_eV": {"r²SCAN+rVV10": 2.99, "HSE06-D3(BJ)": 3.87}, "dipole_e_Å": -0.75}, {"state": "the path's end", "is": "a minimum", "energy_eV": 1.16, "lengths_Å": {"Ru96–O80": 2.36, "Ru96–C107": 3.94}, "bonded_neighbours_Å": {"O80": "Si79 1.64, Si75 1.65, Ru96 2.36", "Ru96": "C111 1.88, C109 1.89, C98 2.07, C100 2.14, C99 2.26, C97 2.26, O80 2.36", "C107": "O108 1.13"}, "bader_charges_e": {"O80": -1.66, "Ru96": 0.85, "C107": 1.2}, "gap_eV": {"r²SCAN+rVV10": 3.48, "HSE06-D3(BJ)": 4.34}, "dipole_e_Å": -0.88}, {"state": "the surface after the step", "is": "a minimum", "lengths_Å": {"Ru96–O80": 2.35}, "bonded_neighbours_Å": {"O80": "Si79 1.64, Si75 1.65, Ru96 2.35", "Ru96": "C111 1.88, C109 1.88, C98 2.06, C100 2.14, C97 2.26, C99 2.26, O80 2.35"}, "bader_charges_e": {"O80": -1.66, "Ru96": 0.85}, "gap_eV": {"r²SCAN+rVV10": 3.5, "HSE06-D3(BJ)": 4.32}, "band_edges_from_the_vacuum_eV": {"r²SCAN+rVV10": {"highest_filled": -6.07, "lowest_empty": -2.57}, "HSE06-D3(BJ)": {"highest_filled": -6.61, "lowest_empty": -2.29}}, "dipole_e_Å": -0.9}, {"state": "the leaving gas", "is": "a molecule of CO", "bonded_neighbours_Å": {"C107": "O108 1.13"}, "bader_charges_e": {"C107": 1.21}, "homo_lumo_gap_eV": {"r²SCAN+rVV10": 7.82, "HSE06-D3(BJ)": 9.19}}], "vibrations_at_its_top": {"method": "r²SCAN+rVV10, harmonic, with imaginary wavenumbers written as negative", "moving_atoms": "C7H6O3Ru", "zero_point_energy_less_the_reactants_eV": -0.04, "wavenumbers_per_cm": [3220, 3217, 3208, 3123, 3119, 3116, 2127, 2053, 1999, 1506, 1501, 1488, 1381, 1360, 1054, 1045, 1017, 972, 958, 911, 871, 851, 810, 775, 755, 578, 561, 513, 501, 487, 473, 467, 434, 414, 346, 301, 245, 199, 127, 113, 105, 101, 86, 77, 71, 58, 44, 35, 18, 15, -112]}, "positions_Å": {"the saddle": "Si75 1.13 8.48 14.36; Si79 -0.77 6.49 14.87; O80 0.03 7.82 15.37; Ru96 -0.28 8.73 17.91; C97 0.43 7.22 19.48; C98 -0.95 7.54 19.46; C99 -1.72 7.05 18.36; C100 -1.24 8.91 19.80; H101 1.06 7.66 20.25; H102 0.76 6.28 19.06; H103 -2.76 7.33 18.27; H104 -1.44 6.09 17.92; H105 -2.26 9.26 19.74; H106 -0.63 9.39 20.56; C107 2.27 7.73 17.29; O108 3.23 7.78 17.88; C109 0.94 10.15 18.18; O110 1.61 11.04 18.46; C111 -1.56 9.79 17.02; O112 -2.44 10.44 16.66", "the surface after the step": "Si75 1.14 8.49 14.36; Si79 -0.77 6.47 14.88; O80 0.06 7.80 15.39; Ru96 -0.41 8.98 17.38; C97 1.02 7.74 18.61; C98 -0.29 7.89 19.13; C99 -1.35 7.22 18.44; C100 -0.62 9.25 19.49; H101 1.83 8.30 19.05; H102 1.29 6.81 18.13; H103 -2.37 7.39 18.75; H104 -1.14 6.26 17.99; H105 -1.63 9.48 19.81; H106 0.15 9.87 19.94; C109 0.71 10.48 17.12; O110 1.37 11.42 17.10; C111 -1.96 9.92 16.90; O112 -2.90 10.57 16.77"}, "notes_on_the_results": {"doubts": ["Another proposed path, which might be lower, came to nothing in DFT. What stays took another site."]}}], "rates": {"about": "Rates are by transition-state theory, from each named method's energies on r²SCAN+rVV10's structures, with a value for each temperature. The spread is the range of the methods' logarithms. rev-vdW-DF2 and optB88-vdW are close kin, so their agreement shows little. Gases are ideal, with their translation, rigid rotation, symmetry number and spin. Calculated vibrations are r²SCAN+rVV10's harmonic ones, of the whole molecule and of the surface's light atoms that it engages. A small imaginary one counts as real, and any under 50 cm⁻¹ is raised to that. Every site is taken to cover 0.2 nm², to match the calculated one, to ignore its neighbours and to trap each molecule that strikes it while it's empty. Desorption follows from that by detailed balance. “At once” marks a constant over kT/h, about 10¹³ s⁻¹, where this theory fails and no spread is given. A reaction's rate is how fast an unreacted site is converted for good, if that were its only reaction. A product can fall back until its by-product leaves, or until a further step uses it up, which is assumed to take a second. Only the time that a site spends unreacted is counted, so a rate can exceed that step's. The rate includes the wait for a molecule, so it can't exceed the collisions, and methods that all reach that limit may still differ on the barrier. Tunnelling, other conformers and a weakly bound molecule's free gliding are left out, so the spread isn't the whole error. These are single steps on an ideal face, and not rates of growth.", "celsius": [150, 250, 350, 450], "gas_pressure_Pa": 10, "log10_collisions_with_a_site_per_second": [4.2, 4.2, 4.1, 4.1], "the_whole_molecule": {"vibrations": "calculated", "entropy_of_adsorption_J_per_mol_K_at_250_C_and_1_bar": -178, "desorption": {"log10_prefactor_per_second_at_250_C": 17.3, "arrhenius_activation_energy_eV_at_250_C": {"r²SCAN+rVV10": 0.59, "rev-vdW-DF2": 0.46, "optB88-vdW": 0.79, "HSE06-D3(BJ)": 0.66, "ωB97M-V": 0.62}, "log10_rate_constant_per_second": {"r²SCAN+rVV10": [10.3, 11.6, 12.5, 13.1], "rev-vdW-DF2": [11.7, 12.8, "at once", "at once"], "optB88-vdW": [7.8, 9.6, 10.8, 11.7], "HSE06-D3(BJ)": [9.4, 10.9, 11.9, 12.6], "ωB97M-V": [9.8, 11.3, 12.2, 12.9], "spread": [3.9, 3.2, null, null]}}, "log10_share_of_sites_taken_if_it_did_not_react": {"r²SCAN+rVV10": [-6.0, -7.4, -8.4, -9.0], "rev-vdW-DF2": [-7.5, -8.6, -9.4, -9.9], "optB88-vdW": [-3.6, -5.4, -6.7, -7.6], "HSE06-D3(BJ)": [-5.2, -6.7, -7.8, -8.5], "ωB97M-V": [-5.6, -7.1, -8.1, -8.8], "spread": [3.9, 3.2, 2.7, 2.3]}}, "reactions": [{"equation": "Ru(tmm)(CO)₃ → Ru(tmm)(CO)₂* + CO", "vibrations": "calculated", "over_its_transition_state_from_the_bound_molecule": {"log10_prefactor_per_second_at_250_C": 13.8, "arrhenius_activation_energy_eV_at_250_C": {"r²SCAN+rVV10": 2.1, "rev-vdW-DF2": 2.05, "optB88-vdW": 2.12, "HSE06-D3(BJ)": 2.14, "ωB97M-V": 1.95}, "log10_rate_constant_per_second": {"r²SCAN+rVV10": [-11.2, -6.4, -3.2, -0.8], "rev-vdW-DF2": [-10.6, -6.0, -2.8, -0.5], "optB88-vdW": [-11.4, -6.6, -3.4, -1.0], "HSE06-D3(BJ)": [-11.7, -6.8, -3.5, -1.1], "ωB97M-V": [-9.5, -5.0, -2.0, 0.2], "spread": [2.2, 1.8, 1.5, 1.3]}}, "log10_reverse_rate_constant_per_second": {"r²SCAN+rVV10": [8.6, 9.2, 9.6, 9.9], "rev-vdW-DF2": [9.1, 9.6, 9.9, 10.2], "optB88-vdW": [8.8, 9.3, 9.7, 10.0], "HSE06-D3(BJ)": [8.1, 8.8, 9.3, 9.6], "ωB97M-V": [7.1, 8.0, 8.6, 9.0], "spread": [2.0, 1.6, 1.3, 1.2]}, "desorption_of_its_by_product": {"log10_rate_constant_per_second": {"r²SCAN+rVV10": ["at once", "at once", "at once", "at once"], "rev-vdW-DF2": ["at once", "at once", "at once", "at once"], "optB88-vdW": [12.7, 13.0, "at once", "at once"], "HSE06-D3(BJ)": ["at once", "at once", "at once", "at once"], "ωB97M-V": ["at once", "at once", "at once", "at once"]}}, "log10_chance_that_a_colliding_molecule_reacts_before_it_leaves": {"r²SCAN+rVV10": [-21.4, -18.0, -15.7, -14.0], "rev-vdW-DF2": [-22.4, -18.8, -16.3, -14.5], "optB88-vdW": [-19.2, -16.2, -14.2, -12.7], "HSE06-D3(BJ)": [-21.0, -17.7, -15.4, -13.7], "ωB97M-V": [-19.3, -16.3, -14.2, -12.7], "spread": [3.2, 2.6, 2.1, 1.8]}, "log10_rate_per_site_per_second": {"r²SCAN+rVV10": [-17.2, -13.9, -11.6, -9.9], "rev-vdW-DF2": [-18.1, -14.6, -12.2, -10.4], "optB88-vdW": [-15.0, -12.1, -10.0, -8.6], "HSE06-D3(BJ)": [-16.8, -13.5, -11.3, -9.6], "ωB97M-V": [-15.1, -12.1, -10.1, -8.6], "spread": [3.1, 2.5, 2.2, 1.8]}}]}, "notes_on_the_results": {"doubts": ["This is one patch of 1.5 nm² of one glass, whose sites differ from each other and from other patches'. It has strained small rings, and hollows about 5 Å deep. Its highest filled level lies at its back."]}, "run_times": ["placing of the adsorbate's starts, by geometry alone: 4 s on 4 vCPUs (AMD EPYC).", "relaxations with a learned potential, and not DFT, 2 runs (112 atoms): 6 to 46 s each on one shared H100.", "anneals by molecular dynamics, and relaxations with a learned potential, and not DFT, 2 runs (110 to 112 atoms): 28 to 66 s each on one shared H100.", "search for poses with the learned potential PET-MAD-S 1.6.0 and D3 (112 atoms): 842 s on 16 vCPUs (Intel Xeon).", "r²SCAN+rVV10 relaxation, with the learned potential PET-MAD choosing the steps, 10 runs (95 to 112 atoms): 42 to 369 s each on 16 vCPUs (AMD EPYC, Intel Xeon).", "r²SCAN+rVV10 single point, with a search for lower electronic states, 8 runs (95 to 112 atoms): 48 to 377 s each on 16 vCPUs (AMD EPYC, Intel Xeon).", "r²SCAN+rVV10 relaxation of a molecule in the DFT code, with the learned potential PET-MAD choosing the steps, 2 runs (2 to 17 atoms): 26 to 77 s each on 8 vCPUs (AMD EPYC, Intel Xeon).", "r²SCAN+rVV10 single point of a molecule in the DFT code, with a search for lower electronic states, 2 runs (2 to 17 atoms): 25 to 88 s each on 8 vCPUs (AMD EPYC, Intel Xeon).", "search for the step's paths with the learned potential PET-MAD and D3(BJ) (112 atoms): 4,221 s on 16 vCPUs (Intel Xeon).", "first guesses at the step's saddles with the learned potential PET-MAD and D3(BJ) (112 atoms): 579 s on 16 vCPUs (AMD EPYC).", "searches for saddles and their ends with a learned potential, and not DFT, 3 runs (112 atoms): 77 to 412 s each on one shared H100.", "turning groups about their bonds, with no energies: 3 s on 4 vCPUs (AMD EPYC).", "checks of the proposed structures with the learned potential PET-MAD and D3(BJ) (112 atoms): 228 s on 8 vCPUs (AMD EPYC).", "r²SCAN+rVV10 search for saddles and their ends in the DFT code, with the learned potential PET-MAD choosing the steps (112 atoms): 2,876 s on 32 vCPUs (AMD EPYC).", "rev-vdW-DF2 single point of a molecule in the DFT code, with a search for lower electronic states, 2 runs (2 to 17 atoms): 32 to 53 s each on 8 vCPUs (Intel Xeon).", "optB88-vdW single point of a molecule in the DFT code, with a search for lower electronic states, 2 runs (2 to 17 atoms): 32 to 62 s each on 8 vCPUs (Intel Xeon).", "HSE06-D3(BJ) single point of a molecule in the DFT code, with a search for lower electronic states (17 atoms): 12 s on one H100.", "ωB97M-V single point of a molecule in the DFT code, with a search for lower electronic states (17 atoms): 21 s on one H100.", "HSE06-D3(BJ) single point of a molecule in the DFT code, with a search for lower electronic states (2 atoms): 30 s on 8 vCPUs (Intel Xeon).", "ωB97M-V single point of a molecule in the DFT code, with a search for lower electronic states (2 atoms): 72 s on 8 vCPUs (Intel Xeon).", "rev-vdW-DF2 single point, with a search for lower electronic states, 2 runs (95 to 112 atoms): 90 to 91 s each on 16 vCPUs (Intel Xeon).", "optB88-vdW single point, with a search for lower electronic states, 2 runs (95 to 112 atoms): 38 to 81 s each on 16 vCPUs (AMD EPYC, Intel Xeon).", "HSE06-D3(BJ) single point, with a search for lower electronic states, 2 runs (95 to 112 atoms): 239 to 303 s each on 16 vCPUs (AMD EPYC, Intel Xeon).", "ωB97M-V single point, with a search for lower electronic states (95 atoms): 359 s on 16 vCPUs (AMD EPYC).", "rev-vdW-DF2 single points on 4 structures in the DFT code, with a search for lower electronic states (112 atoms): 487 s on 16 vCPUs (Intel Xeon).", "optB88-vdW single points on 4 structures in the DFT code, with a search for lower electronic states (112 atoms): 557 s on 16 vCPUs (Intel Xeon).", "HSE06-D3(BJ) single points on 4 structures in the DFT code, with a search for lower electronic states (112 atoms): 757 s on 16 vCPUs (AMD EPYC).", "a run of the DFT code that needed more memory, 2 runs (110 to 112 atoms): 425 to 641 s each on 16 vCPUs (AMD EPYC).", "ωB97M-V single points on 4 structures in the DFT code, with a search for lower electronic states (112 atoms): 9,562 s on 32 vCPUs (Intel Xeon).", "r²SCAN+rVV10 force constants by finite differences in the DFT code, 9 runs (95 to 112 atoms): 75 to 1,770 s each on 16 vCPUs (AMD EPYC, Intel Xeon).", "r²SCAN+rVV10 force constants by finite differences in the DFT code, 2 runs (2 to 17 atoms): 66 to 1,204 s each on 8 vCPUs (Intel Xeon).", "ωB97M-V single point, with a search for lower electronic states (112 atoms): 912 s on 32 vCPUs (Intel Xeon)."]}